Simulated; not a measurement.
{"formula": "Pd7Ge2Te", "space_group": "I4/mmm", "property": "Bader charges", "method": {"name": "r²SCAN, with Bader's analysis of the density", "program": "our DFT code", "known_error": "In our tests on over 100 crystals, our DFT code's and VASP's mean charges of an element differed by 0.01 e in the median, and by about 0.3 e at most, in perchlorates, where our DFT code's match a calculation with all the electrons."}, "notes": ["Sites are numbered by element in the order of the structure's list, and are given only where an element's atoms differ by 0.05 e or more.", "A Bader charge is not an oxidation state: in a salt it's usually smaller, and in an alloy it also counts how the atoms share the space.", "Our own script averages the atoms' charges, and gives any maximum of the density on a bond between two like atoms of a non-metal or metalloid to those atoms.", "Electrons between the atoms, as in an electride, count as an atom's unless the density has a maximum there.", "The values leave out spin–orbit coupling."], "values": {"mean_charges_e": {"Pd": -0.18, "Ge": 0.53, "Te": 0.18}, "charges_of_unlike_sites_e": {"Pd1": -0.14, "Pd2": -0.21, "Pd3": -0.17}, "mean_basin_volumes_Å3": {"Pd": 17.1, "Ge": 12.7, "Te": 20.4}}, "structure": {"cell": {"a": 4.046, "c": 20.213}, "sites": [["Pd", "2a", 0, 0, 0], ["Pd", "4d", 0, 0.5, 0.25], ["Pd", "8g", 0, 0.5, 0.105], ["Ge", "4e", 0, 0, 0.1752], ["Te", "2b", 0, 0, 0.5]], "relaxed_in": "r²SCAN", "starting_structure": "a calculated one from the Alexandria database"}, "ground_state": {"method": "r²SCAN", "program": "our DFT code", "energy_above_hull_meV_per_atom": 51, "magnetic_order": "none"}, "run_times": {"this_property": ["Our DFT code, r²SCAN single point with Bader charges (10 atoms, 576 k-points): 28 s on 4 vCPUs (AMD EPYC)."]}}